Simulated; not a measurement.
{"formula": "LaMgGe2", "space_group": "I4_1/amd", "property": "Bader charges", "method": {"name": "r²SCAN, with Bader's analysis of the density", "program": "our DFT code", "known_error": "In our tests on over 100 crystals, our DFT code's and VASP's mean charges of an element differed by 0.01 e in the median, and by about 0.3 e at most, in perchlorates, where our DFT code's match a calculation with all the electrons."}, "notes": ["Sites are numbered by element in the order of the structure's list, and are given only where an element's atoms differ by 0.05 e or more.", "A Bader charge is not an oxidation state: in a salt it's usually smaller, and in an alloy it also counts how the atoms share the space.", "Our own script averages the atoms' charges, and gives any maximum of the density on a bond between two like atoms of a non-metal or metalloid to those atoms.", "Electrons between the atoms, as in an electride, count as an atom's unless the density has a maximum there."], "structure": {"origin_choice": 2, "cell": {"a": 4.4, "c": 37.871}, "sites": [["La", "8e", 0, 0.25, 0.2985], ["Mg", "8e", 0, 0.25, 0.1251], ["Ge", "8e", 0, 0.25, 0.7647], ["Ge", "8e", 0, 0.25, 0.829]], "relaxed_in": "r²SCAN", "starting_structure": "a calculated one, made by putting other elements into a structure from the Materials Project or the Crystallography Open Database and relaxing it with the learned potential PET-OMat"}, "values": {"mean_charges_e": {"La": 1.43, "Mg": 1.31, "Ge": -1.37}, "charges_of_unlike_sites_e": {"Ge1": -0.71, "Ge2": -2.03}, "mean_basin_volumes_Å3": {"La": 24.1, "Mg": 9.3, "Ge": 29.1}}, "ground_state": {"method": "r²SCAN", "program": "our DFT code", "energy_above_hull_meV_per_atom": 9, "magnetic_order": "none"}, "run_times": {"this_property": ["Our DFT code, r²SCAN single point with Bader charges (16 atoms, 256 k-points): 64 s on 4 vCPUs (AMD EPYC)."]}}